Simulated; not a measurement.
{"formula": "Sr2DyCu2GaO7", "space_group": "Ima2", "property": "orbital make-up of the electronic states", "method": {"name": "r²SCAN+U (U = 3 eV on Cu), with Löwdin's projections of the states", "program": "our DFT code", "known_error": "In our tests on eleven compounds of Cr to Ni, VASP's U, which acts on other orbitals than our DFT code's, gave the d states 1 to 9 points more of the valence edge, in one made the lowest empty state another band's, and moved the d states' centre up by up to 0.4 eV and the anion's p down by up to 0.6 in the five where those were compared, while another choice of orbitals often changes a share by 10 to 60% of itself."}, "notes": ["Our DFT code projects the states on free atoms' orbitals, made orthogonal by Löwdin's method, and our own script averages over energy, so counts and shares are approximate.", "A shell's centre is the mean energy of the middle 80% of its filled states, over all its element's atoms, and its marks are the means around their 10% and 90% points. Its count includes its share of the bonds, so a formally empty shell has one too.", "What a shell has below the lowest energy that is counted, as in the 2s bands of N, O and F, is left out, so its count can be short.", "Energies are from the valence-band top, and states are counted down to −12 eV, or −17 for Ga 4s. A shell may have gaps between its marks, so its centre is a mean and needn't be a level. Weight in a distant band can pull a mark far out, and the centre too.", "The U lowers the filled states of the shell that it acts on and raises the empty ones, so these figures depend on its size.", "The shares of the highest filled and the lowest empty state are means over any states that are degenerate with them. Those within 0.3 eV can differ, since a flatter band nearby can outweigh that state.", "The rest of the states lies in shells that aren't named, such as most elements' outer s, or in no orbital, as between the atoms. Most metals' empty p shells aren't projected on, so their neighbours' counts and shares take in part of that weight.", "The empty d shell of Sr is projected on for the shares, and not for the counts.", "The d shells of Sr and Dy are wide enough to take in part of the neighbours' states, so their weight in the filled states can be too high.", "The remaining notes are on the crystal's structure and ground state.", "Dy is calculated as trivalent, with its 4f electrons held in the core, so their moment and levels are left out. Its PAW file is pslibrary's, regenerated with an added f projector that was set by agreement with VASP.", "In our tests on ten oxides and oxychlorides of divalent Cu, the gap in r²SCAN with a U missed measured ones by 0.4 eV on average, and was from 1.0 too narrow to 0.4 too wide.", "r²SCAN+U can choose the wrong magnetic order, or give one to a crystal that really has none."], "caution": "The crystal's structure or ground state is in some doubt; see the notes after the results.", "structure": {"cell": {"a": 22.832, "b": 5.473, "c": 5.382}, "sites": [["Sr", "8c", 0.1506, 0.0155, 0], ["Dy", "4a", 0, 0, 0.0028], ["Cu", "8c", 0.0723, 0.5007, 0.0033], ["Ga", "4b", 0.25, 0.5703, 0.9608], ["O", "4b", 0.25, 0.618, 0.6115], ["O", "8c", 0.0618, 0.2446, 0.2482], ["O", "8c", 0.0641, 0.7548, 0.7584], ["O", "8c", 0.176, 0.0425, 0.5253]], "relaxed_in": "r²SCAN+U (U = 3 eV on Cu)", "starting_structure": "a calculated one from the Materials Project"}, "values": {"filled_shells": {"Dy 5d": {"electrons_per_atom": 1.2, "centre_eV": -3.46, "lower_mark_eV": -5.7, "upper_mark_eV": -1.6}, "Cu 3d": {"electrons_per_atom": 9.2, "centre_eV": -3.76, "lower_mark_eV": -5.7, "upper_mark_eV": -1.4}, "Ga 4s": {"electrons_per_atom": 0.5, "centre_eV": -5.63, "lower_mark_eV": -7.5, "upper_mark_eV": -3.6}, "Ga 4p": {"electrons_per_atom": 0.8, "centre_eV": -3.27, "lower_mark_eV": -4.6, "upper_mark_eV": -1.7}, "O 2p": {"electrons_per_atom": 5.1, "centre_eV": -2.51, "lower_mark_eV": -5.3, "upper_mark_eV": -1.0}}, "shares_within_0.3_eV_of_the_valence_band_top_percent": {"O 2p": 70, "Cu 3d": 25, "Dy 5d": 1, "the rest": 4}, "shares_within_0.3_eV_of_the_conduction_band_bottom_percent": {"Cu 3d": 67, "O 2p": 19, "Dy 5d": 1, "the rest": 14}, "shares_of_the_highest_filled_state_percent": {"O 2p": 73, "Cu 3d": 23, "Dy 5d": 1, "the rest": 3}, "shares_of_the_lowest_empty_state_percent": {"Cu 3d": 69, "O 2p": 14, "Dy 5d": 1, "the rest": 15}}, "ground_state": {"method": "r²SCAN+U", "program": "our DFT code", "energy_above_hull_meV_per_atom": 0, "magnetic_order_without_4f_moments": "antiferromagnetic"}, "notes_on_the_results": {"notes": ["The remaining notes are on the crystal's structure and ground state.", "The electrons with a U may settle in several states, and this is the lowest that a search found in this cell."]}, "run_times": {"this_property": ["Our DFT code, r²SCAN+U single point with density of states, 2 runs (26 atoms, 5×5×5 k-mesh, 11×11×11 k-mesh for the density of states, spin-polarised): 9.4 to 10 min each on 16 vCPUs (AMD EPYC).", "Of these, the runs added for the analysis of the shells (methods run: r²SCAN+U) used 2.5 vCPU-hours.", "Of these, the runs added for the analysis of the band edges (methods run: r²SCAN+U) used 2.7 vCPU-hours.", "A calculation may also rest on runs that weren't added for it."]}}